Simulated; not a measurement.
{"formula": "CsCdAuS2", "space_group": "Cmme", "property": "relaxed structure and ground state", "method": {"name": "MS2", "program": "VASP 6.6.1", "in_general": "The crystal is relaxed with density functional theory in VASP, a plane-wave PAW code, using MS2, a meta-GGA functional, with spin. DFT starts from a learned potential's guess (PET-MAD or PET-OMat) where that lies near the starting structure, and from the starting structure too where the guess goes far. A few collinear magnetic orders are tried wherever a moment survives, and the relaxation keeps the starting symmetry unless such an order lowers it. All this is at 0 K, for perfectly ordered crystals, without zero-point energy, spin–orbit coupling, a Hubbard U or long-range dispersion forces. VASP gives the energies, forces and stresses, and our own optimiser moves the atoms and the cell, with the stress corrected for the finite cutoff. In our tests, runs on one structure settled in states up to 0.17 eV per atom apart, and volumes were up to 8% too small."}, "values": {"volume_Å3_per_atom": 28.2, "density_g_per_cm3": 5.96, "formation_energy_eV_per_atom": -0.732, "band_gap_eV": 2.37, "least_direct_gap_eV": 2.51, "magnetic_order": "none"}, "structure": {"cell": {"a": 6.589, "b": 14.219, "c": 6.02}, "sites": [["Cs", "4g", 0, 0.25, 0.2702], ["Cd", "4a", 0.25, 0, 0], ["Au", "4d", 0, 0, 0.5], ["S", "8m", 0, 0.1085, 0.7886]], "relaxed_in": "MS2", "starting_structure": "a measured one from the Crystallography Open Database", "before_relaxation": {"space_group": "Cmme", "cell": {"a": 6.583, "b": 14.055, "c": 6.037}, "sites": [["Cs", "4g", 0, 0.25, 0.2719], ["Cd", "4a", 0.25, 0, 0], ["Au", "4d", 0, 0, 0.5], ["S", "8m", 0, 0.1087, 0.7881]]}}, "measured": ["Measured at an unlisted temperature: a = 6.583 Å, b = 14.055 Å and c = 6.037 Å (Chemistry - A European Journal, 1998; COD 1510375). The relaxed volume is 1.0% larger. In the measured cell, the relaxed fractional coordinates put every atom within 0.01 Å of its measured place."], "notes_on_the_results": {"notes": ["Relaxed CsCdAuS₂: space group Cmme, 10 atoms in the primitive cell, 28.20 Å³ per atom, 5.96 g/cm³", "Neighbours: Cs has 8 S (2 at 3.53, 2 at 3.71 and 4 at 3.88 Å) and 2 Au at 3.81 Å [CsS₈ cube]. Cd has 4 S at 2.59 Å [CdS₄ tetrahedron, angles 101 to 121°]. Au has 2 S at 2.32 Å (180° apart). S has 1 Au at 2.32 Å, 2 Cd at 2.59 Å and 4 Cs (1 at 3.53, 1 at 3.71 and 2 at 3.88 Å). The shortest Cd–Cd distance is 3.29 Å, Au–Au 3.29 Å and Cd–Au 3.43 Å.", "Formation energy: −0.732 eV per atom, from bcc Cs (space group Im-3m), hcp Cd (space group P6_3/mmc), fcc Au (space group Fm-3m) and orthorhombic S₈ (space group Fddd).", "Magnetism: no moments survive from a start with parallel spins.", "Band gap (MS2): 2.37 eV, indirect, from the zone-boundary point k = (0, 0, 0.5) to a point near k = (0, 0, 0.13). The least direct gap is 2.51 eV, at a point near k = (0, 0, 0.13). Here k is in the reciprocal axes of the conventional cell."]}, "run_times": {"this_calculation": ["VASP, MS2 single point, 2 runs (10 atoms): 3.8 min (96 k-points) and 4.3 min (16 k-points, spin-polarised, light settings) on 4 vCPUs.", "The learned potential PET-OMat, finite-difference Hessian to precondition DFT's relaxation (10 atoms): 7 s on 4 vCPUs (Intel Xeon).", "VASP, MS2 relaxation (10 atoms, 16 k-points, 3 steps): 2.9 min on 16 vCPUs (AMD EPYC).", "VASP, MS2 single point with band energies (10 atoms, 36 k-points, bands at 106 k-points): 6.0 min on 16 vCPUs (AMD EPYC).", "Together these used 2.9 vCPU-hours."]}}